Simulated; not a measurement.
{"formula": "Hf2Ru3Sb2", "space_group": "R3m", "property": "surface energy and band edges", "of": {"face": "(0 0 0 1)", "terminations": ["Sb, with Ru at 1.05 Å beneath it as cut", "Hf, with Ru at 1.04 Å and Sb at 1.78 Å beneath it as cut"]}, "method": {"name": "r²SCAN on a slab", "program": "dft"}, "notes": ["The cut breaks 17.2 Hf–Sb (3.08 Å), 5.7 Hf–Ru (2.72 Å) and 5.7 Ru–Sb (2.72 Å) bonds per nm², for the two new faces together.", "The slab's two sides differ, so its energy and stress are their means, and any pair of numbers is in the order of the terminations.", "The slab is bare and stoichiometric. A learned potential (PET-OMat) chose its cut.", "The values leave out spin–orbit coupling."], "caution": "Some of these results are doubtful; see the notes after them.", "values": {"mean_surface_energy_J_per_m2": null, "ionisation_energy_eV": null, "electron_affinity_eV": null}, "structure": {"cell": {"a": 4.481, "c": 21.853}, "sites": [["Hf", "3a", 0, 0, 0], ["Hf", "3a", 0, 0, 0.4928], ["Ru", "3a", 0, 0, 0.1245], ["Ru", "3a", 0, 0, 0.6189], ["Ru", "3a", 0, 0, 0.8731], ["Sb", "3a", 0, 0, 0.2517], ["Sb", "3a", 0, 0, 0.7433]], "relaxed_in": "r²SCAN", "starting_structure": "a calculated one from the Open Quantum Materials Database", "slab": {"atoms": 21, "thickness_A": 21.9, "surface_cell": {"a": 4.48, "b": 4.48, "gamma": 120.0}}}, "ground_state": {"method": "r²SCAN", "program": "dft", "energy_above_hull_meV_per_atom": 0, "magnetic_order": "none"}, "notes_on_the_results": {"notes": ["As cut, the slab has an electric field inside, from a polar cut or from charge that passes between its sides, and it wasn't relaxed. Another termination of this face needn't have one. Such a field tilts a slab's levels, and makes its energy depend on its thickness. So its figures are unreliable, and none is given as a value.", "The remaining notes are on the crystal's structure and ground state.", "Without spin–orbit coupling, a narrow gap in r²SCAN of a compound of Sb, Te, Hg or Tl can be too wide as well as too narrow."], "on_the_method": {"known_error": "None applies, since it gives no value."}}, "run_times": {"this_property": ["The learned potential PET-OMat, first guess at the structure, which DFT may not use (7 atoms): 12 s on 4 vCPUs (AMD EPYC).", "The learned potential PET-OMat, screening and relaxations of candidate slabs, 4 runs (at most 128 atoms): from 38 s (1 face) to 2.0 min (14 faces) on 16 vCPUs, summing to 4.8 min.", "r²SCAN single point, 11 runs: from 17 s (7 atoms, 245 k-points) to 2.9 min (7 atoms, 1,794 k-points) on 4 vCPUs, summing to 14 min.", "r²SCAN single point, 26 runs: from 18 s (28 atoms, 15 k-points, cell with vacuum) to 5.3 min (42 atoms, 78 k-points, cell with vacuum) on 16 vCPUs, summing to 56 min.", "r²SCAN relaxation in a fixed cell, 15 runs (cell with vacuum): from 23 s (28 atoms, 15 k-points, 6 steps) to 6.8 min (84 atoms, 25 k-points, 5 steps) on 16 vCPUs, summing to 37 min.", "HSE06 single point with band energies (7 atoms, 108 k-points, bands at 5 k-points): 21 s on 16 vCPUs (AMD EPYC).", "r²SCAN single point with band energies, 2 runs (7 atoms, bands at 1 k-point): 7 s (108 k-points) and 10 s (196 k-points) on 4 vCPUs (AMD EPYC).", "HSE06 single point, 5 runs (cell with vacuum): from 2.4 min (28 atoms, 15 k-points) to 9.1 min (56 atoms, 9 k-points) on 16 vCPUs, summing to 21 min.", "Together these used 33 vCPU-hours.", "These runs were for 6 cuts of its faces together."]}}